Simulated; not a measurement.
{"formula": "CsGa3(SeO3)2F6", "space_group": "P6_3mc", "property": "refractive index and optical absorption", "method": {"name": "r²SCAN by independent particles, moved to HSE06's gap, without excitons, local fields, phonons or spin–orbit coupling", "program": "dft", "known_error": "In our tests on 54 crystals with direct gaps over 1.2 eV, it missed the refractive index measured below the gap by 3% on average, while Abbe numbers were about a quarter too high, and absorption near the edge was often only half the measured."}, "notes": ["The onsets share the error of HSE06's gap. In our tests on 19 crystals other than halides to which it gave over 6 eV, HSE06 missed the measured gap, mostly an edge of absorption, by 0.65 eV on average, and was usually too narrow.", "The remaining notes are on the crystal's structure and ground state.", "The gap in r²SCAN is typically 20 to 30% too narrow, by our tests."], "values": {"refractive_index_at_long_wavelengths": 1.63, "electronic_permittivity": 2.67, "refractive_index_at_589_nm": 1.65, "refractive_index_at_589_nm_by_polarisation": {"across c": 1.68, "along c": 1.6}, "birefringence_at_long_wavelengths": 0.072, "birefringence_at_589_nm": 0.077, "abbe_number": 53, "onset_of_direct_absorption_at_1_per_μm_eV": 7.04, "onset_above_band_gap_eV": 0.07, "onset_of_direct_absorption_at_10_per_μm_eV": 7.09, "direct_absorption_at_589_nm_per_μm": 0, "efficiency_of_an_ideal_solar_cell_0.5_μm_thick_by_direct_absorption_percent": 0.0}, "structure": {"cell": {"a": 7.209, "c": 11.925}, "sites": [["Cs", "2b", "1/3", "2/3", 0.0001], ["Ga", "6c", 0.1663, 0.8337, 0.3061], ["Se", "2a", 0, 0, 0.094], ["Se", "2b", "1/3", "2/3", 0.5197], ["O", "6c", 0.1239, 0.8761, 0.1544], ["O", "6c", 0.2094, 0.7906, 0.4602], ["F", "6c", 0.1269, 0.8731, 0.8456], ["F", "6c", 0.4598, 0.5402, 0.2705]], "relaxed_in": "r²SCAN", "starting_structure": "a measured one from the Crystallography Open Database"}, "ground_state": {"method": "r²SCAN", "program": "dft", "energy_above_hull_meV_per_atom": 0, "magnetic_order": "none"}, "notes_on_the_results": {"notes": ["Every transition is moved up by 1.13 eV, which makes the least direct gap 7.02 eV, as in HSE06. The band gap in HSE06 is 6.97 eV, and without phonons nothing is absorbed between the two.", "The transition across r²SCAN's least direct gap, at Γ, is forbidden or nearly so: its Kane energy 2|p|²/m is under 0.01 eV. The first transition at that point whose mean Kane energy is 1 eV or more lies 0.24 eV higher. But absorption is strong just above that gap, so the transition across the least direct gap doesn't describe the edge.", "The polarisations' onsets lie close together: their spread, from where one reaches 1 per μm to where all do, is 0.02 eV.", "Up to 14 eV, the mean ε₂, smoothed by 0.1 eV, has peaks of 3.4 at 7.7 eV, 2.0 at 9.7 eV, 2.6 at 11.9 eV and 2.4 at 13.0 eV."]}, "run_times": {"this_property": ["HSE06 single point with band energies (36 atoms, 18 k-points, bands at 4 k-points): 84 s on 16 vCPUs (AMD EPYC).", "r²SCAN single point with independent-particle optics (36 atoms, 48 k-points, 278 bands, k·p interpolation between the k-points): 3.2 min on 4 vCPUs (Intel Xeon).", "r²SCAN single point with independent-particle optics (36 atoms, 48 k-points, 1 k-point for the optics, 76 empty bands): 88 s on 4 vCPUs (Intel Xeon).", "Together these used 41 vCPU-minutes."]}}